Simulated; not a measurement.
{"property": "hyperfine couplings of a paramagnetic defect, as ESR and ENDOR would see them", "host": "zinc-blende GaAs", "formula": "GaAs", "defect": "Pd on a site of Ga", "symbol": "Pd_Ga", "charge": -2, "spin_S": "1/2", "method": "Every coupling is calculated by DFT, and not measured, in the plane-wave PAW program VASP 6.6.1 (a patched build), with the tensors as in Szász, Hornos, Marsman and Gali (Phys. Rev. B 88, 075202). Each is under its method's name: the screened hybrid HSE06; DD-PBE0, an unscreened hybrid with a share of 1/ε∞ = 0.086 of exact exchange (with ε∞ from r²SCAN in our DFT code); the meta-GGA r²SCAN; or the GGA PBEsol. With less exact exchange a trapped carrier tends to spread further. The cell has 216 sites, on r²SCAN's lattice from our DFT code, with one mean-value k-point, a cutoff of 400 eV and the PAW files As_GW, Ga_GW and Pd_sv_GW. The starting structure and the spin came from an earlier search over sites, shapes and spins, in r²SCAN and HSE06 in our DFT code. HSE06 relaxed it at that spin, aiming at forces under 0.05 eV/Å. Each method was then made self-consistent at that one structure and spin, from HSE06's orbitals. To show the one k-point's error, which is probably smaller in the hybrids, PBEsol was also run on a 2×2×2 Monkhorst–Pack mesh. The contact term includes VASP's perturbative term for the core's polarisation at Pd, which VASP finds with a GGA's potential in every method. It leaves out the frozen core's polarisation at As and Ga. No quadrupole coupling is given for Pd and Ga, as the field gradient there depends too much on the PAW file or on spin–orbit coupling. The calculation is scalar-relativistic, with no spin–orbit coupling, and so has no g shift and no orbital term. It has no vibrations either. Nuclear spins, moments and abundances are from EasySpin's table, after Stone (IAEA INDC(NDS)-0658 and 0650).", "lab_check": "For transition-metal guests' own nuclei, the method missed its check against 28 measured couplings: HSE06's median error in a coupling's size was 39%, with 8 within 30%. DD-PBE0's was 39%, r²SCAN's 51% and PBEsol's 48%. Even the 16 d³ and d⁵ ions of V to Fe, which have little orbital moment, were all too small in size in HSE06, by 30 to 57%. The 5 d⁷ and d⁸ ions of Co, Ni and Cu, whose orbital term is left out, were all too large, by 15 to 216%. For nuclei other than transition-metal guests' own, the method passed its check against 73 measured couplings of 45 centres: HSE06's median error in a coupling's size was 7%, with 65 within 30%. DD-PBE0's was 7%, r²SCAN's 10% and PBEsol's 19%. HSE06's median error in 16 measured quadrupole couplings' sizes was 8%, and 58 of 71 centres had the point group of their source's model. Signs weren't checked, and many of the measured values were read from abstracts or from others' tables. Another 8 measured centres have no finished calculation.", "known_error": "In tests in HSE06 on a few centres, the largest coupling of the atom with the most spin changed by up to 7% in a cell twice as large (5 centres, in SiC, AlN, Si₃N₄ and HfO₂), by up to 3% with a higher cutoff and finer grids (9 centres), and by under 1% when relaxed further (10). In the first two of those tests, weaker couplings changed by up to 11% and 6%. All of those were at the Γ point. For five more centres in smaller cells of InGaZnO₄, In₂O₃ and ZnO, three of them at a mean-value point, the higher cutoff and finer grids changed none by over 4%. In narrower gaps the spin reaches further, and the errors are larger: for Se⁺ in Si, in PBEsol, 512 sites on a mesh changed the nearest Si's coupling by about 20%, and a weaker one by over a factor of two. Each PAW file was tested on a few small radicals or free ions, against all-electron X2C in PySCF in the same functional, with the coupling's operator by our own code. Each isotope below has VASP's error in a for the worst test with s-like spin, and for the worst with pure p or d spin, whose a comes from polarisation alone, where there was such a test. Those errors are percentages of the all-electron HSE06 value, and a positive one lies on the side away from zero. With p or d spin, much of r²SCAN's and PBEsol's difference from HSE06 in a is this error in the core's treatment, so b and the atoms' spins compare the functionals more fairly. The field gradients weren't tested in that way. Quadrupole couplings of B, Zn, Ga, Ge and In may be somewhat off. Searching 47 defects again, with three times the random moves, found a state that was over 0.1 eV lower at 5 of their 154 stable charges (3%), all in oxides.", "definitions": "Couplings are for H = S·A·I, with the state's whole spin S, and include the sign of the isotope's magnetic moment. The isotropic part a is the contact term. The axial part b is half of the dipolar principal value of largest size, so an axial tensor has a + 2b along its axis and a − b across it. At g = 2, 28.0 MHz splits a line by 1 mT. Vzz is the electric field gradient's principal value of largest size, and η is |Vxx − Vyy|/|Vzz|. In the methods other than HSE06, b and Vzz are from the principal values whose axes lie nearest to HSE06's. An atom's spin is the net spin, in electrons, of all the space that is nearer to it than to any other atom, so a vacancy's is shared among its neighbours. The parts by angular momentum are those within its PAW sphere, which misses much of a diffuse orbital and can take in some of a neighbour's. Places are in Å from the defect's middle. They and the axes are in the Cartesian frame of the primitive cell below. A small v is a vacancy.", "notes": ["In PBEsol the largest coupling of the atom with the most spin differs between the one k-point and the mesh by 23% of the larger, so the other methods' values may be rough too.", "Spin lies in the d shell of Pd. Except in high-spin d⁵ and octahedral d³, the missing orbital term can change its couplings by up to a factor of three, or even their sign."], "structure_in_HSE06": {"in_words": "One Pd lies on a 4-fold site of Ga, with 4 As at 2.42 to 2.45 Å.", "atoms_as_element_x_y_z_spin": ["Pd 0.00 0.00 0.00 0.44", "As 1.42 1.38 1.40 0.17", "As 1.53 -1.29 -1.37 0.05", "As -1.37 -1.30 1.52 0.05", "As -1.37 1.49 -1.37 0.01"]}, "spin_on_all_atoms_by_element": {"HSE06": {"As": 0.42, "Ga": 0.14, "Pd": 0.44}, "DD-PBE0": {"As": 0.47, "Ga": 0.15, "Pd": 0.37}, "r²SCAN": {"As": 0.47, "Ga": 0.14, "Pd": 0.39}, "PBEsol": {"As": 0.51, "Ga": 0.17, "Pd": 0.32}, "PBEsol on the mesh": {"As": 0.51, "Ga": 0.17, "Pd": 0.32}}, "isotopes": {"¹⁰⁵Pd": {"I": "5/2", "γ/2π_MHz/T": -1.959, "Q_barn": 0.66, "natural_abundance_percent": 22.33, "tests_on_radicals": {"with pure d spin": {"all_electron_a_in_HSE06_MHz": 134, "VASP's_error_percent": {"HSE06": 2, "r²SCAN": 11, "PBEsol": 0}}}}, "⁷⁵As": {"I": "3/2", "γ/2π_MHz/T": 7.315, "Q_barn": 0.314, "natural_abundance_percent": 100.0, "tests_on_radicals": {"with s-like spin": {"all_electron_a_in_HSE06_MHz": 1127, "VASP's_error_percent": {"HSE06": 2, "r²SCAN": -3, "PBEsol": 3}}, "with pure p spin": {"all_electron_a_in_HSE06_MHz": -25.0, "VASP's_error_percent": {"HSE06": 43, "r²SCAN": 218, "PBEsol": -30}}, "VASP's_error_in_b_in_HSE06_percent": 1}}, "⁶⁹Ga": {"I": "3/2", "γ/2π_MHz/T": 10.248, "Q_barn": 0.171, "natural_abundance_percent": 60.108, "tests_on_radicals": {"with s-like spin": {"all_electron_a_in_HSE06_MHz": 1783, "VASP's_error_percent": {"HSE06": 1, "r²SCAN": -4, "PBEsol": 1}}, "with pure p spin": {"all_electron_a_in_HSE06_MHz": -310, "VASP's_error_percent": {"HSE06": 6, "r²SCAN": 39, "PBEsol": 2}}, "VASP's_error_in_b_in_HSE06_percent": 3}}}, "about_the_shells": "No symmetry was imposed on the runs. The approximate point group has those of the crystal's operations that keep the nearby atoms within 0.07 Å (0.2 Å in a flexible network, if its bonds match), and the main spins and their couplings within 15%, in HSE06 or on a mesh if one was run. Spins and tensors are averaged over it, since the supercell and its k-point often have less symmetry than the defect. Where they split like nuclei by more than that, the group found is too low. A shell is the nuclei of one element that lie about as far from the defect's middle and whose principal values match within about 5% of the largest, by symmetry or by chance. Its values are their mean, and its place, neighbours and axis are those of one of them. Only the defect's own atoms, those with the most spin and the most strongly coupled are given, and none that lies nearly as close to the defect's image in the next cell. The values are for one frozen structure, whose spin can be gathered on fewer atoms than ESR finds. A real centre that hops or tunnels between like distortions shows their average, and one on another of the host's sites may differ.", "approximate_point_group": "Cs", "shells": [{"nucleus": "¹⁰⁵Pd", "count": 1, "role": "the defect's own and the one with the most spin in HSE06", "place_Å": "0.00 0.00 0.00", "neighbours": "4 As at 2.42 to 2.45 Å", "spin_on_each_atom": {"HSE06": 0.443, "DD-PBE0": 0.371, "r²SCAN": 0.39, "PBEsol": 0.321, "PBEsol on the mesh": 0.32}, "spin_in_its_sphere_in_HSE06": {"s": 0.001, "p": 0.017, "d": 0.347}, "isotropic_a_MHz": {"HSE06": 31.7, "DD-PBE0": 18.2, "r²SCAN": 30.3, "PBEsol": 6.52, "PBEsol on the mesh": 8.11}, "core's_part_of_a_in_HSE06_MHz": 12.6, "axial_b_MHz": {"HSE06": -24.6, "DD-PBE0": -20.9, "r²SCAN": -21.4, "PBEsol": -18.2, "PBEsol on the mesh": -12.0}, "principal_values_in_HSE06_MHz": [73.2, 39.5, -17.6], "axis_of_b_in_HSE06": "0.57 0.59 0.57"}, {"nucleus": "⁷⁵As", "count": 1, "place_Å": "1.42 1.38 1.40", "from_the_nearest_atom_with_the_most_spin_Å": 2.42, "neighbours": "1 Pd at 2.42 Å and 3 Ga at 2.42 to 2.44 Å", "spin_on_each_atom": {"HSE06": 0.169, "DD-PBE0": 0.17, "r²SCAN": 0.176, "PBEsol": 0.16, "PBEsol on the mesh": 0.131}, "spin_in_its_sphere_in_HSE06": {"s": 0.019, "p": 0.075}, "isotropic_a_MHz": {"HSE06": 428, "DD-PBE0": 365, "r²SCAN": 397, "PBEsol": 323, "PBEsol on the mesh": 260}, "axial_b_MHz": {"HSE06": 49.1, "DD-PBE0": 51.2, "r²SCAN": 52.2, "PBEsol": 49.2, "PBEsol on the mesh": 38.6}, "principal_values_in_HSE06_MHz": [527, 380, 378], "axis_of_b_in_HSE06": "0.55 0.64 0.55", "quadrupole_coupling_eQVzz/h_MHz": {"HSE06": -27.7, "DD-PBE0": -20.6, "r²SCAN": -21.5, "PBEsol": -18.5, "PBEsol on the mesh": -26.4}, "η_in_HSE06": 0.12}, {"nucleus": "⁷⁵As", "count": 2, "place_Å": "1.53 -1.29 -1.37", "from_the_nearest_atom_with_the_most_spin_Å": 2.42, "neighbours": "3 Ga at 2.40 to 2.43 Å and 1 Pd at 2.42 Å", "spin_on_each_atom": {"HSE06": 0.052, "DD-PBE0": 0.057, "r²SCAN": 0.055, "PBEsol": 0.058, "PBEsol on the mesh": 0.06}, "spin_in_its_sphere_in_HSE06": {"s": 0.004, "p": 0.021, "d": 0.001}, "isotropic_a_MHz": {"HSE06": 81.7, "DD-PBE0": 68.9, "r²SCAN": 79.8, "PBEsol": 60.3, "PBEsol on the mesh": 62.8}, "axial_b_MHz": {"HSE06": 14.7, "DD-PBE0": 16.8, "r²SCAN": 16.1, "PBEsol": 17.3, "PBEsol on the mesh": 16.4}, "principal_values_in_HSE06_MHz": [111, 68.2, 65.8], "axis_of_b_in_HSE06": "-0.26 0.73 0.63", "quadrupole_coupling_eQVzz/h_MHz": {"HSE06": -81.0, "DD-PBE0": -75.4, "r²SCAN": -76.4, "PBEsol": -71.4, "PBEsol on the mesh": -63.8}, "η_in_HSE06": 0.18}, {"nucleus": "⁶⁹Ga", "count": 2, "place_Å": "-2.76 -2.71 0.11", "from_the_nearest_atom_with_the_most_spin_Å": 3.87, "neighbours": "4 As at 2.43 to 2.47 Å", "spin_on_each_atom": {"HSE06": 0.023, "DD-PBE0": 0.024, "r²SCAN": 0.023, "PBEsol": 0.025, "PBEsol on the mesh": 0.021}, "spin_in_its_sphere_in_HSE06": {"s": 0.006, "p": 0.009, "d": 0.004}, "isotropic_a_MHz": {"HSE06": 97.7, "DD-PBE0": 96.8, "r²SCAN": 99.8, "PBEsol": 94.9, "PBEsol on the mesh": 78.8}, "axial_b_MHz": {"HSE06": 5.03, "DD-PBE0": 5.03, "r²SCAN": 5.39, "PBEsol": 4.87, "PBEsol on the mesh": 3.85}, "principal_values_in_HSE06_MHz": [108, 93.8, 91.6], "axis_of_b_in_HSE06": "0.45 0.41 0.79"}, {"nucleus": "⁶⁹Ga", "count": 1, "place_Å": "-2.78 0.13 -2.78", "from_the_nearest_atom_with_the_most_spin_Å": 3.93, "neighbours": "4 As at 2.41 to 2.47 Å", "spin_on_each_atom": {"HSE06": 0.012, "DD-PBE0": 0.012, "r²SCAN": 0.013, "PBEsol": 0.012, "PBEsol on the mesh": 0.01}, "spin_in_its_sphere_in_HSE06": {"s": 0.005, "p": 0.006, "d": 0.001}, "isotropic_a_MHz": {"HSE06": 70.6, "DD-PBE0": 68.8, "r²SCAN": 74.6, "PBEsol": 68.2, "PBEsol on the mesh": 44.9}, "axial_b_MHz": {"HSE06": 3.15, "DD-PBE0": 3.09, "r²SCAN": 3.53, "PBEsol": 3.03, "PBEsol on the mesh": 2.39}, "principal_values_in_HSE06_MHz": [76.9, 67.6, 67.2], "axis_of_b_in_HSE06": "0.49 0.72 0.49"}, {"nucleus": "⁷⁵As", "count": 2, "place_Å": "1.44 4.30 4.27", "from_the_nearest_atom_with_the_most_spin_Å": 6.23, "neighbours": "4 Ga at 2.45 to 2.48 Å", "spin_on_each_atom": {"HSE06": 0.022, "DD-PBE0": 0.025, "r²SCAN": 0.025, "PBEsol": 0.028, "PBEsol on the mesh": 0.022}, "spin_in_its_sphere_in_HSE06": {"s": 0.002, "p": 0.011}, "isotropic_a_MHz": {"HSE06": 43.6, "DD-PBE0": 41.8, "r²SCAN": 48.4, "PBEsol": 42.1, "PBEsol on the mesh": 40.6}, "axial_b_MHz": {"HSE06": 7.86, "DD-PBE0": 9.21, "r²SCAN": 9.22, "PBEsol": 10.2, "PBEsol on the mesh": 7.52}, "principal_values_in_HSE06_MHz": [59.4, 36.2, 35.4], "axis_of_b_in_HSE06": "0.43 0.65 0.63", "quadrupole_coupling_eQVzz/h_MHz": {"HSE06": -11.1, "DD-PBE0": -10.0, "r²SCAN": -10.2, "PBEsol": -9.26, "PBEsol on the mesh": -7.7}, "η_in_HSE06": 0.64}, {"nucleus": "⁷⁵As", "count": 2, "place_Å": "1.46 -4.18 -4.21", "from_the_nearest_atom_with_the_most_spin_Å": 6.11, "neighbours": "4 Ga at 2.45 to 2.48 Å", "spin_on_each_atom": {"HSE06": 0.02, "DD-PBE0": 0.023, "r²SCAN": 0.023, "PBEsol": 0.024, "PBEsol on the mesh": 0.02}, "spin_in_its_sphere_in_HSE06": {"s": 0.002, "p": 0.011}, "isotropic_a_MHz": {"HSE06": 40.9, "DD-PBE0": 40.4, "r²SCAN": 45.7, "PBEsol": 41.7, "PBEsol on the mesh": 39.4}, "axial_b_MHz": {"HSE06": 7.29, "DD-PBE0": 8.19, "r²SCAN": 8.27, "PBEsol": 8.76, "PBEsol on the mesh": 6.74}, "principal_values_in_HSE06_MHz": [55.5, 34.0, 33.3], "axis_of_b_in_HSE06": "-0.43 0.66 0.62", "quadrupole_coupling_eQVzz/h_MHz": {"HSE06": -14.3, "DD-PBE0": -13.3, "r²SCAN": -13.4, "PBEsol": -12.8, "PBEsol on the mesh": -10.3}, "η_in_HSE06": 0.48}, {"nucleus": "⁶⁹Ga", "count": 2, "place_Å": "2.83 2.84 0.06", "from_the_nearest_atom_with_the_most_spin_Å": 4.01, "neighbours": "4 As at 2.44 to 2.48 Å", "spin_on_each_atom": {"HSE06": 0.018, "DD-PBE0": 0.019, "r²SCAN": 0.017, "PBEsol": 0.02, "PBEsol on the mesh": 0.018}, "spin_in_its_sphere_in_HSE06": {"s": 0.002, "p": 0.004, "d": 0.005}, "isotropic_a_MHz": {"HSE06": 33.5, "DD-PBE0": 37.7, "r²SCAN": 36.2, "PBEsol": 39.8, "PBEsol on the mesh": 42.3}, "axial_b_MHz": {"HSE06": 3.42, "DD-PBE0": 3.41, "r²SCAN": 3.4, "PBEsol": 3.18, "PBEsol on the mesh": 2.91}, "principal_values_in_HSE06_MHz": [40.3, 31.3, 28.8], "axis_of_b_in_HSE06": "-0.41 -0.34 0.85"}], "agreement_between_methods": {"about": "Each is against HSE06. The overlap is 1 − Σ|s − s′|/Σ(|s| + |s′|) over all atoms, and is 1 where their spins are the same. The counts and the mean are over the shells above that have a principal value of 5 MHz or more in HSE06, and the mean is of the changes' sizes, in the principal value whose axis lies nearest to that of HSE06's largest.", "DD-PBE0": {"overlap_of_the_atoms'_spins": 0.93, "shells_with_the_same_sign_of_a": "8 of 8", "same_strongest_shell": true, "mean_change_in_the_largest_principal_value_percent": 8}, "r²SCAN": {"overlap_of_the_atoms'_spins": 0.94, "shells_with_the_same_sign_of_a": "8 of 8", "same_strongest_shell": true, "mean_change_in_the_largest_principal_value_percent": 7}, "PBEsol": {"overlap_of_the_atoms'_spins": 0.87, "shells_with_the_same_sign_of_a": "8 of 8", "same_strongest_shell": true, "mean_change_in_the_largest_principal_value_percent": 15}}, "host_crystal": {"space_group": "F-43m", "primitive_cell_Å": ["2.8340 -2.8341 0.0000", "-2.8340 0.0000 -2.8340", "2.8340 2.8341 0.0000"], "supercell_matrix": [[3, 6, 3], [3, 0, 3], [3, 0, -3]], "nearest_image_Å": 17}, "run_times": ["a rough start in PBEsol or PBEsol+U, an HSE06 relaxation, and the couplings in HSE06 and then in the three other methods, and in PBEsol on a mesh, in VASP (216 atoms): 21,994 s on 32 vCPUs (AMD EPYC)."]}